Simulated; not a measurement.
{"step": "H2O2* → 2 OH*", "face": "Rh(111)", "about": "Part of a network of reactions for the thermal atomic layer deposition of Rh on itself. The slab was cut from the crystal at rev-vdW-DF2's lattice (a = 3.811 Å), and is 6.6 Å thick, with its lowest 50% of atoms held. In rev-vdW-DF2's tests of this slab with Cl, CO and an adatom, a finer k-mesh than the energies' moved an energy of adsorption by up to 0.01 eV (0.6%), a wider cell (where the site was the same) by 0.04 eV (2.1%), and more held layers by 0.06 eV (3.0%), where the percentages are of those energies' mean size. The clean slab has no moment in rev-vdW-DF2, but r²SCAN+rVV10 has a magnetic state that is 3 meV an atom lower, which isn't used.", "method": "Plane-wave PAW DFT in our DFT code. rev-vdW-DF2 made the structures and vibrations, from starts that learned potentials proposed, and r²SCAN+rVV10, optB88-vdW and RPBE are single points on those structures. optB88-vdW is close kin to rev-vdW-DF2, so their agreement shows little, and RPBE has no dispersion, so it binds large fragments too weakly. A star marks what is adsorbed. Each fragment is alone in its cell on a clean face, where a film that grows is crowded and rough. Energies are electronic, with no zero-point energy unless they say so. The slab is Rh64, with its lowest 32 atoms held, in a cell of 1.01 nm² by 22.5 Å, with a dipole correction. Its k-mesh is 2×2 shifted for structures and 3×3 shifted for energies, which are extrapolated from a Gaussian smearing of 0.2 eV. Each energy had a search for lower electronic states. rev-vdW-DF2's also tested for a magnet, and the other methods have spin only where it found one. Wavenumbers are with the slab held still, so by the reduced mass the stretch of a bond to one of its atoms is too low, by up to about half where that atom is much the lighter. Reactants and products are each at their lowest found, and apart, from runs that aren't among those timed here. Free molecules and solids were relaxed in rev-vdW-DF2 too, in cells and meshes of their own, and each method has one cutoff for them and the slab. Atoms count as bonded within 1.22 times the sum of their covalent radii plus 0.1 Å, and hollows of different stacking aren't told apart.", "search": "The learned potential PET-MAD began 18 scans and 40 guesses with the bonds half made, and refined the lowest, which it also tried at 24 other places. Another learned potential climbed from 32 copies of the lowest tops. DFT tried 2 of the lowest paths, and a lower one may exist. Moves between sites and conformers are taken to be faster than the step. One calculator jumped between all these structures, which is the likely cause of any warning on its trajectory's energy.", "known_errors": ["Against 15 barriers of small molecules on Ru, Rh, Ir and NiAl, derived from measurements (three are those of functionals that match molecular beams, one of them RPBE), the mean absolute error was 0.41 eV (46% of the mean size) in rev-vdW-DF2, 0.50 (55%) in r²SCAN+rVV10, 0.35 (39%) in optB88-vdW and 0.16 (18%) in RPBE. On average rev-vdW-DF2 put the 7 from the gas 0.56 eV (77%) too low, the 5 splittings on the surface 0.29 eV (31%) too low and the 3 recombinations 0.28 eV (22%) too high. In rev-vdW-DF2, 29 differences between them of over 0.2 eV (0.87 on average) were 58% off, and 86% had the right sign. So rev-vdW-DF2 missed our pass mark (0.2 eV and 25%, with differences under 50% off and 85% right in sign). RPBE met it. Trends between faces are barely tested. No measured case had a halogen, a precursor or a large ligand, or was on Mo or a silicide.", "A random 162 steps were searched again on PET-MAD alone, about three times as hard and from another seed. In rev-vdW-DF2 its top was over 0.1 eV lower (about 14% of a typical barrier) in 24, and that much higher in 11. Only 10 of the lower ones were converged saddles that lead to the products, and those were at most 0.5 eV lower.", "As a test of the program alone, VASP made r²SCAN+rVV10 single points on the same structures for 1099 steps of smaller fragments without spin. Its barriers differed from our DFT code's by a mean 0.004 eV (0.6% of their mean size), and by at most 0.03."], "outcome": "The top is a saddle that was converged on DFT's forces, with a negative curvature along its mode. DFT relaxations from its two sides gave the structures before and after it. Those could stop at 0.05 eV/Å, so either may be a shelf and no true minimum. The saddle's mode hardly changes the reacting O–O distance, so it's mainly another motion, such as a turn, a slide or an approach to the slab.", "top_above_the_reactants_eV": {"rev-vdW-DF2": 0.04, "r²SCAN+rVV10": 0.04, "optB88-vdW": 0.03, "RPBE": 0.1, "range": "0.07 eV, of values near zero (0.01 eV without RPBE)"}, "top_above_the_free_molecule_eV": {"rev-vdW-DF2": -0.6, "r²SCAN+rVV10": -0.75, "optB88-vdW": -0.62, "RPBE": 0.03, "range": "0.78 eV, 156% of their mean size (0.15 eV without RPBE)", "signs": "too near zero to tell"}, "reaction_energy_eV": {"rev-vdW-DF2": -2.84, "r²SCAN+rVV10": -3.21, "optB88-vdW": -2.83, "RPBE": -2.35, "range": "0.86 eV, 31% of their mean size (0.38 eV without RPBE)", "signs": "agree"}, "rates": {"about": "By transition-state theory, at kT/h over the highest in free energy of the top and the two sides, with no tunnelling, diffusion or count of equivalent paths. Where two fragments meet, a constant is per site, and is to be multiplied by both coverages. The adsorbate's atoms vibrate harmonically on a rigid slab, with imaginary modes and those under 50 cm⁻¹ raised to that, which understates the entropy of what is loosely bound.", "°C": [200, 300, 400], "forward": {"rev-vdW-DF2_zero_point_change_to_the_top_eV": -0.01, "rev-vdW-DF2_prefactor_over_the_top_at_300_°C_per_s": "1.8e+12", "log10_rate_constant_per_s": {"rev-vdW-DF2": [12.0, 12.1, 12.1], "r²SCAN+rVV10": [12.0, 12.0, 12.1], "optB88-vdW": [12.0, 12.1, 12.1], "RPBE": [11.3, 11.5, 11.6], "range": [0.7, 0.6, 0.5], "range_without_RPBE": [0.0, 0.1, 0.0]}}, "backward": {"rev-vdW-DF2_zero_point_change_to_the_top_eV": 0.02, "rev-vdW-DF2_prefactor_over_the_top_at_300_°C_per_s": "3.4e+13", "log10_rate_constant_per_s": {"rev-vdW-DF2": [-17.4, -12.0, -8.2], "r²SCAN+rVV10": [-21.3, -15.2, -10.9], "optB88-vdW": [-17.2, -11.9, -8.1], "RPBE": [-12.9, -8.2, -5.0], "range": [8.4, 7.0, 5.9], "range_without_RPBE": [4.1, 3.3, 2.8]}}, "from_the_gas": {"about": "Of an ideal gas that is trapped at every collision, and then either leaves or takes this step, on 15 sites a nm².", "collisions_per_site_and_s_at_10_Pa": [14000.0, 13000.0, 12000.0], "log10_chance_per_collision": {"rev-vdW-DF2": [0.0, 0.0, 0.0], "r²SCAN+rVV10": [0.0, 0.0, 0.0], "optB88-vdW": [0.0, 0.0, 0.0], "RPBE": [-3.8, -3.6, -3.4], "range": [3.8, 3.6, 3.4], "range_without_RPBE": [0.0, 0.0, 0.0]}}}, "in_rev-vdW-DF2": {"apart": {"H2O2*": "O to 1 Rh", "OH*": "O to 3 Rh"}, "along_the_path": {"before": {"eV_against_the_top_on_the_structures_mesh": -0.03, "parting_O1–O3_Å": 1.49, "bonded": "O to 1 Rh"}, "top": {"eV_against_the_top_on_the_structures_mesh": 0.0, "parting_O1–O3_Å": 1.52, "bonded": "O to 1 Rh"}, "after": {"eV_against_the_top_on_the_structures_mesh": -2.72, "parting_O1–O3_Å": 3.18, "bonded": "O to 2 Rh (×2)"}}, "at_the_top": {"bonds_to_the_slab_Å": {"O1–Rh(s)": [2.17]}, "own_bonds_Å": {"O1–H2": 0.99, "O1–O3": 1.52, "O3–H4": 0.99}, "bader_charge_e": -0.01, "bader_charges_e": {"O1": -0.58, "H2": 0.58, "O3": -0.55, "H4": 0.54}, "work_function_eV": {"clean": 5.43, "with_it": 5.18}, "d_band_centre_of_the_bonded_atoms_when_clean_eV": -1.77, "largest_move_of_a_slab_atom_Å": 0.06, "wavenumbers_cm-1": "81i 69 93 141 215 272 501 558 1129 1369 3348 3471", "structure_Å": "O1 0.00 0.00 2.22; H2 0.81 0.53 2.42; O3 0.51 -1.36 2.67; H4 -0.24 -1.91 2.34; Rh(s) -0.12 0.14 0.06"}}, "notes": ["No barrier was sought between the gas and its adsorbed state."], "run_times": ["a search for a fragment's poses with the learned potential PET-MAD (68 atoms): 229 s on 16 vCPUs (AMD EPYC).", "a search for a step's saddles with the learned potential PET-MAD (68 atoms): 931 s on 16 vCPUs (AMD EPYC).", "rev-vdW-DF2 search for a saddle and its ends in our DFT code, with the learned potential PET-MAD choosing the steps, 2 runs (68 atoms): 568 to 577 s each on 16 vCPUs (AMD EPYC).", "rev-vdW-DF2 relaxation of a slab in our DFT code (64 atoms): 27 s on 16 vCPUs (AMD EPYC).", "rev-vdW-DF2 single point on a slab in our DFT code, with a search for lower electronic states, 3 runs (64 to 68 atoms): 21 to 257 s each on 16 vCPUs (AMD EPYC).", "r²SCAN+rVV10 single point on a slab in our DFT code, with a search for lower electronic states, 2 runs (64 to 68 atoms): 103 to 152 s each on 16 vCPUs (AMD EPYC).", "optB88-vdW single point on a slab in our DFT code, with a search for lower electronic states, 2 runs (64 to 68 atoms): 43 to 70 s each on 16 vCPUs (AMD EPYC).", "RPBE single point on a slab in our DFT code, with a search for lower electronic states, 2 runs (64 to 68 atoms): 26 to 31 s each on 16 vCPUs (AMD EPYC).", "searches for saddles and their ends with a learned potential, and not DFT (68 atoms): 19 s on one shared H100.", "rev-vdW-DF2 force constants of an adsorbate by finite differences in our DFT code (68 atoms): 358 s on 16 vCPUs (AMD EPYC)."]}